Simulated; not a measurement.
{"material": "Lu3Ir", "space_group": "Pnma (62)", "method": "Plane-wave PAW DFT in our DFT code, on a perfect, fully ordered crystal, which may really be disordered, or stable only at another pressure or temperature. The main method, r²SCAN, relaxed it at 0 K within its space group, and searched its primitive cell for a lower electronic or magnetic state. Its Fermi surface is in r²SCAN, PBEsol, LAK (the meta-GGA of Lebeda, Aschebrock and Kümmel), HSE06 and r²SCAN with spin–orbit coupling, all from that structure and any moments, with no further search. Spin–orbit coupling is left out unless it's named. The interpolated bands were cut into sheets at a row of energies, for a thermal mean at 295 K, and Chambers's formula was summed over the electrons' semiclassical orbits on them, without magnetic breakdown. Except in any section on phonons, the scattering isn't calculated. Every state is assumed to have either the same mean free path λ or the same relaxation time, whose size then cancels from the weak-field Hall coefficient. In r²SCAN, PBEsol, LAK, HSE06 and r²SCAN with spin–orbit coupling the sheets are the program's coarser ones, since the run with the usual ones failed. The Hall tensors for assumed scattering in r²SCAN, PBEsol, LAK, HSE06 and r²SCAN with spin–orbit coupling, at 295 K, and any bands' parts of them, come instead from further runs, in which our own code summed the weak-field limit of Chambers's formula over the sheets' triangles, with no orbits. Those sheets were cut at the usual accuracy.", "definitions": "The Hall tensor R is that of E = (R B) × J, and is negative for electrons. Its mean is a third of its trace. The Hall density is 1/|eR|, from that mean, and counts the carriers only for a single round pocket. ρλ is the resistivity times an equal path, and its mean is that of the mean conductivity. The Hall mobility is the size of the mean R over the mean resistivity, so in an anisotropic metal it mixes directions. It's left out where the anisotropy is extreme, or puts it above the mobility for every choice of axes. The ballistic conductance is per area of the named plane. x lies along a, y in the plane of a and b, and z at right angles to both.", "tests": "Our tests, as shares of a Hall tensor's largest component (or of 0.5e-10 m³/C, if that is more), for assumed scattering: in the main method, finer meshes and sheets moved about 4,000 metals' tensors at 0 K by a median 0.3%, about one in 100 by over 10%, and the worst by 56%. Our own sum over the triangles stands in for the orbits where the usual sheets failed, where ρλ differs over tenfold between directions, or where the tensors at 0 and 295 K lie very far apart. In PBEsol, VASP with BoltzTraP2 repeated 131 cells of up to 8 atoms within a median 2.5% for equal paths and 5% for equal times, though a tenth were over about 20% off, and the worst 73%. The finer settings moved the mean transverse magnetoresistance at 100 T nm by a median 0.3% of itself and up to 20%, where it's over 0.001%. HSE06's k-mesh is twice as coarse as the others', and neither it nor the phonons' meshes were tested.", "lab_check": "Our Hall coefficients missed their lab check, which was fixed beforehand for equal paths. In 15 nonmagnetic compounds at room temperature, two of them silicides and none an aluminide, the main method's differed from the measured ones by a median 59%, with one sign wrong, and 5 of 14 elements' signs were wrong too. For equal times the compounds' differed by 57%, with no sign wrong. With the phonons' own scattering they differed by 39%, with no sign wrong, in the 14 that gave a value. Most of the measurements are of films or were read off figures, and three doubtful ones were left out. Other studies of three of our worst misses, which we looked for only afterwards, differ from those used by up to tenfold and lie nearer to ours, so these figures may overstate our errors up to twofold.", "series": ["The Ir–Lu system: Hall coefficients", "Crystals in Pnma with 4 Ir and 4+8 X in the primitive cell: Hall coefficients", "Crystals in Pnma with 4+8 Lu and 4 X in the primitive cell: Hall coefficients"], "doubts": ["Some of these results are doubtful; see the notes after them."], "with_the_phonons'_scattering": "Its phonons weren't calculated, so its stability is unchecked too.", "Hall_coefficient_at_295_K_for_assumed_scattering_1e-10_m3_C": {"r²SCAN": {"equal_mean_free_paths": {"field along a": -6.05, "field along b": 2.85, "field along c": -2.72, "mean": -1.97}, "equal_relaxation_times": {"field along a": -3.06, "field along b": 4.76, "field along c": 4.68, "mean": 2.12}}, "PBEsol": {"equal_mean_free_paths": {"field along a": -4.39, "field along b": 1.91, "field along c": -1.5, "mean": -1.33}, "equal_relaxation_times": {"field along a": -1.26, "field along b": 3.71, "field along c": 6.95, "mean": 3.13}}, "LAK": {"equal_mean_free_paths": {"field along a": -4.45, "field along b": 1.18, "field along c": -4.87, "mean": -2.71}, "equal_relaxation_times": {"field along a": -1.12, "field along b": 4.32, "field along c": 3.03, "mean": 2.08}}, "HSE06": {"equal_mean_free_paths": {"field along a": -6.53, "field along b": 3.13, "field along c": -3.21, "mean": -2.2}, "equal_relaxation_times": {"field along a": -3.71, "field along b": 6.43, "field along c": 3.58, "mean": 2.1}}, "r²SCAN with spin–orbit coupling": {"equal_mean_free_paths": {"field along a": -8.85, "field along b": 1.47, "field along c": 3.98, "mean": -1.14}, "equal_relaxation_times": {"field along a": -1.25, "field along b": 3.65, "field along c": 14.4, "mean": 5.61}}}, "its_mean_for_equal_paths": {"sign": "All 5 methods with a value have it negative, though they share that assumption.", "range_across_methods_1e-10_m3_C": 1.57, "as_percent_of_their_mean_size": 84.0, "equal_times_give_the_opposite_sign_in": ["r²SCAN", "PBEsol", "LAK", "HSE06", "r²SCAN with spin–orbit coupling"]}, "by_band_in_r²SCAN_for_equal_paths": {"about": "The bands near the Fermi level, upwards in energy, but for those with next to no part. Two that a screw axis sticks together on a face of the zone count as one.", "bands": [{"percent_of_the_conductivity": 45.5, "part_of_the_mean_Hall_coefficient_1e-10_m3_C": 8.59}, {"percent_of_the_conductivity": 54.2, "part_of_the_mean_Hall_coefficient_1e-10_m3_C": -10.3}, {"percent_of_the_conductivity": 0.3, "part_of_the_mean_Hall_coefficient_1e-10_m3_C": -0.313}]}, "magnetoresistance": {"about": "The rise of the resistivity in a field, in % and to no finer than 0.001, for equal paths. It depends only on the field times the path. A mean is over fields and currents along x, y and z. These values have no lab check.", "transverse_mean": {"r²SCAN": {"100 T nm": 4.5, "1000 T nm": 92.0}, "PBEsol": {"100 T nm": 4.7, "1000 T nm": 94.0}, "LAK": {"100 T nm": 4.2, "1000 T nm": 86.0}, "HSE06": {"100 T nm": 4.3, "1000 T nm": 92.0}, "r²SCAN with spin–orbit coupling": {"100 T nm": 3.9, "1000 T nm": 100.0}}, "longitudinal_mean": {"r²SCAN": {"100 T nm": 1.9, "1000 T nm": 31.0}, "PBEsol": {"100 T nm": 2.1, "1000 T nm": 33.0}, "LAK": {"100 T nm": 1.7, "1000 T nm": 28.0}, "HSE06": {"100 T nm": 1.8, "1000 T nm": 30.0}, "r²SCAN with spin–orbit coupling": {"100 T nm": 1.5, "1000 T nm": 23.0}}, "in_r²SCAN_at_100_T_nm": {"field along x": {"current along x": 1.9, "current along y": 4.1, "current along z": 6.4}, "field along y": {"current along x": 3.8, "current along y": 1.7, "current along z": 5.8}, "field along z": {"current along x": 3.8, "current along y": 3.5, "current along z": 2.2}}}, "Fermi_surface": {"r²SCAN": {"rho_lambda_1e-16_ohm_m2": {"along a": 30.2, "along b": 26.0, "along c": 26.3, "mean": 27.4}, "mean_speed_1e5_m_s": 2.87, "ballistic_conductance_1e15_S_m2": {"(001)": 0.281, "(100)": 0.259, "(010)": 0.277, "(110)": 0.268, "(101)": 0.266, "(011)": 0.282, "(111)": 0.275}}, "PBEsol": {"rho_lambda_1e-16_ohm_m2": {"along a": 29.1, "along b": 26.7, "along c": 25.6, "mean": 27.1}, "mean_speed_1e5_m_s": 2.65, "ballistic_conductance_1e15_S_m2": {"(001)": 0.289, "(100)": 0.267, "(010)": 0.275, "(110)": 0.27, "(101)": 0.271, "(011)": 0.285, "(111)": 0.277}}, "LAK": {"rho_lambda_1e-16_ohm_m2": {"along a": 32.2, "along b": 24.9, "along c": 27.2, "mean": 27.8}, "mean_speed_1e5_m_s": 3.06, "ballistic_conductance_1e15_S_m2": {"(001)": 0.271, "(100)": 0.247, "(010)": 0.282, "(110)": 0.264, "(101)": 0.257, "(011)": 0.279, "(111)": 0.27}}, "HSE06": {"rho_lambda_1e-16_ohm_m2": {"along a": 34.5, "along b": 25.0, "along c": 27.5, "mean": 28.5}, "mean_speed_1e5_m_s": 3.45, "ballistic_conductance_1e15_S_m2": {"(001)": 0.267, "(100)": 0.235, "(010)": 0.28, "(110)": 0.256, "(101)": 0.249, "(011)": 0.276, "(111)": 0.263}}, "r²SCAN with spin–orbit coupling": {"rho_lambda_1e-16_ohm_m2": {"along a": 44.0, "along b": 37.0, "along c": 38.2, "mean": 39.5}, "mean_speed_1e5_m_s": 2.29, "ballistic_conductance_1e15_S_m2": {"(001)": 0.193, "(100)": 0.179, "(010)": 0.194, "(110)": 0.185, "(101)": 0.183, "(011)": 0.197, "(111)": 0.189}}}, "at_0_K": {"Hall_coefficient_1e-10_m3_C": {"r²SCAN": {"equal_mean_free_paths": {"field along a": -3.99, "field along b": 4.16, "field along c": -4.35, "mean": -1.4}, "equal_relaxation_times": {"field along a": -2.98, "field along b": 5.75, "field along c": 5.29, "mean": 2.69}}}, "largest_change_of_a_component_with_finer_meshes_and_sheets_in_r²SCAN": {"equal_mean_free_paths": {"1e-10_m3_C": 0.018, "percent_of_the_largest_component": 0.4}, "equal_relaxation_times": {"1e-10_m3_C": 0.014, "percent_of_the_largest_component": 0.2}}}, "copper_calculated_likewise": {"Hall_coefficient_at_295_K_1e-10_m3_C": {"with_the_phonons'_scattering": {"r²SCAN": -0.399, "PBEsol": -0.389, "RPBE": -0.477}, "equal_mean_free_paths": {"r²SCAN": -0.357, "PBEsol": -0.358, "LAK": -0.35, "HSE06": -0.375}, "equal_relaxation_times": {"r²SCAN": -0.452, "PBEsol": -0.453, "LAK": -0.444, "HSE06": -0.472}}, "transverse_magnetoresistance_at_100_T_nm_percent": {"r²SCAN": 0.027, "PBEsol": 0.027, "LAK": 0.027, "HSE06": 0.028}}, "structure_in_r²SCAN": {"conventional_cell": {"lengths_A": [7.0814, 8.8213, 6.2811], "angles_deg": [90.0, 90.0, 90.0]}, "primitive_vectors_A": [[7.0814, 0.0, 0.0], [0.0, 8.8213, 0.0], [0.0, 0.0, 6.2811]], "fractional_sites": [["Lu", 0.0334, 0.25, 0.1165], ["Lu", 0.4666, 0.75, 0.6165], ["Lu", 0.9666, 0.75, 0.8835], ["Lu", 0.5334, 0.25, 0.3835], ["Lu", 0.1768, 0.0592, 0.6773], ["Lu", 0.3232, 0.9408, 0.1773], ["Lu", 0.8232, 0.5592, 0.3227], ["Lu", 0.6768, 0.4408, 0.8227], ["Lu", 0.8232, 0.9408, 0.3227], ["Lu", 0.6768, 0.0592, 0.8227], ["Lu", 0.1768, 0.4408, 0.6773], ["Lu", 0.3232, 0.5592, 0.1773], ["Ir", 0.3901, 0.25, 0.968], ["Ir", 0.1099, 0.75, 0.468], ["Ir", 0.6099, 0.75, 0.032], ["Ir", 0.8901, 0.25, 0.532]]}, "notes_on_the_results": {"doubts": ["In HSE06 the program warned of a possible lower state, with a gap or unpaired spins, though true metals can get that warning too. None was searched for.", "The mean Hall coefficient's sign depends on the scattering: r²SCAN's for equal paths is the opposite of that for equal times, and so may be wrong.", "In r²SCAN its bands' parts of the mean Hall coefficient for equal paths nearly cancel, so unequal scattering could change even its sign."]}, "run_times": ["r²SCAN relaxation of the crystal, with a search for lower electronic states, in our DFT code (16 atoms): 646 s on 32 vCPUs (Intel Xeon).", "r²SCAN Fermi sheets at 295 K, with their orbits in a magnetic field, in our DFT code, in which at least one calculation stopped for want of memory: 1,210 s on 16 vCPUs (Intel Xeon).", "r²SCAN Fermi sheets at 295 K, with their orbits in a magnetic field, in our DFT code (16 atoms): 402 s on 16 vCPUs (Intel Xeon).", "r²SCAN Fermi sheets at 0 K, with their orbits in a magnetic field, in our DFT code, 2 runs (16 atoms): 164 to 206 s each on 16 vCPUs (AMD EPYC).", "PBEsol Fermi sheets at 295 K, with their orbits in a magnetic field, in our DFT code, in which at least one calculation stopped for want of memory: 1,595 s on 16 vCPUs (Intel Xeon).", "PBEsol Fermi sheets at 295 K, with their orbits in a magnetic field, in our DFT code (16 atoms): 197 s on 16 vCPUs (AMD EPYC).", "LAK Fermi sheets at 295 K, with their orbits in a magnetic field, in our DFT code, in which at least one calculation stopped for want of memory: 620 s on 16 vCPUs (Intel Xeon).", "LAK Fermi sheets at 295 K, with their orbits in a magnetic field, in our DFT code (16 atoms): 167 s on 16 vCPUs (AMD EPYC).", "HSE06 Fermi sheets at 295 K, with their orbits in a magnetic field, in our DFT code, in which at least one calculation stopped for want of memory: 670 s on 16 vCPUs (AMD EPYC).", "HSE06 Fermi sheets at 295 K, with their orbits in a magnetic field, in our DFT code (16 atoms): 223 s on 16 vCPUs (AMD EPYC).", "r²SCAN with spin–orbit coupling Fermi sheets at 295 K, with their orbits in a magnetic field, in our DFT code, in which at least one calculation stopped for want of memory: 1,432 s on 16 vCPUs (Intel Xeon).", "r²SCAN with spin–orbit coupling Fermi sheets at 295 K, with their orbits in a magnetic field, in our DFT code (16 atoms): 274 s on 16 vCPUs (AMD EPYC).", "r²SCAN Fermi sheets at 295 K, for the sum over their triangles, in our DFT code (16 atoms): 941 s on 16 vCPUs (AMD EPYC).", "PBEsol Fermi sheets at 295 K, for the sum over their triangles, in our DFT code, 2 runs (16 atoms): 126 to 1,550 s each on 16 vCPUs (AMD EPYC, Intel Xeon).", "LAK Fermi sheets at 295 K, for the sum over their triangles, in our DFT code, 2 runs (16 atoms): 136 to 769 s each on 16 vCPUs (AMD EPYC).", "HSE06 Fermi sheets at 295 K, for the sum over their triangles, in our DFT code, 2 runs (16 atoms): 846 to 2,457 s each on 16 vCPUs (Intel Xeon).", "r²SCAN with spin–orbit coupling Fermi sheets at 295 K, for the sum over their triangles, in our DFT code, in which at least one calculation stopped for want of memory, 2 runs: 192 to 334 s each on 16 vCPUs (AMD EPYC).", "r²SCAN with spin–orbit coupling Fermi sheets at 295 K, for the sum over their triangles, in our DFT code, 2 runs (16 atoms): 294 to 1,605 s each on 32 vCPUs (AMD EPYC)."]}